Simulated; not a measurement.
{"material": "amorphous SiO₂/largely crystalline HfO₂ with an oxide layer of 50% Bi and 50% Sn, at 3.6×10¹⁴ cations/cm²", "family": "thinner and thicker dipole layers between amorphous silica and largely crystalline hafnia", "design": {"dopant": "Bi", "codopant": "Sn", "share": 50, "cations": 4}, "added_cations_1e14_per_cm2": {"Bi": 1.81, "Sn": 1.81}, "method": "Learned potentials made this structure. NEP89 quenched the two films, and PET-MAD relaxed them, and then, with every mass set to 25 u, melted the middle of the stack at 5000 K, held it at 3200 K for 4.5 ps, cooled it to 1400 K in 9 ps and then to 100 K, and relaxed it. r²SCAN at 500 eV (PAW, Γ point, dipole correction) then relaxed it for up to 12 steps, towards 0.12 eV/Å. Atoms tagged 0 stayed where the potentials put them, and those tagged 2 moved as one body. The undoped stacks' and crystalline oxides' values were calculated beforehand in the DFT code, with the same PAW files. A threshold shift is the vacuum step of a blank, which is the same stack with a layer of HfO₂, less this stack's. The blank's layer has as many cations as this one. What HSE06 adds to the blank is taken from a blank with eight. No cell was tested for whether bonds still join the silica to the hafnia.", "check_against_measurements": "At this dose the method failed its check. With La, Al and Y, mean shifts from the blank were 0.165 V off, where predicting no shift gives 0.166, though the three came out in the measured order. From the stack with no layer, which wasn't the check's zero, they were 0.05 V off. The measured values were interpolated or scaled from other doses, and the other elements and quantities are unchecked at this one. No measured shift was compared for Bi. No measured shift was compared for Sn.", "limits": "There is no silicon channel, gate metal or fixed charge, and the layer was put at the interface by hand. The potentials have no explicit long-range electrostatics. PET-MAD's energies favour large dipoles more than r²SCAN's do, so it probably exaggerates differences between layers. The slab's free faces can set its gap. The melt's height is fixed by an assumed volume for each oxide, which the added thickness mostly repeats.", "note": "This is one small glass. Its step scatters from glass to glass by 0.6 to 1.2 V, depending on the layer, so only the mean of many is a prediction. A state's shares are as the DFT code divides it among the atoms, and another division would give other shares.", "zero_of_the_shifts": "The blank only adds HfO₂ to HfO₂, which should shift nothing, yet its vacuum step lies 0.21 ± 0.05 V from that of the stack with no layer, for an unknown cause. So the zero of these shifts is unsure by about that much, and those from the blank were mostly more negative than the measured ones. This layer's mean shift is negative from the blank and positive from the stack with no layer, so the calculation doesn't show which way it moves a threshold.", "threshold_shift_of_all_cells_V": {"mean": -0.192, "standard_error": 0.061, "cells": 123, "mean_from_the_stack_with_no_layer": 0.01}, "left_out_of_the_mean_because": "the gap was under 0.2 eV", "r2SCAN": {"vacuum_step_hafnia_less_silica_eV": -0.55, "slab_gap_eV": 0.016, "highest_filled_state_shares": {"O": 0.95, "Si": 0.0, "Hf": 0.04, "Sn": 0.01, "Bi": 0.0}, "lowest_empty_state_shares": {"O": 0.58, "Si": 0.01, "Hf": 0.01, "Sn": 0.38, "Bi": 0.01}, "threshold_shift_V": -0.838, "largest_force_left_eV_per_angstrom": 0.51, "dopants": {"Bi": {"effective_coordination_number": 3.49, "oxygen_bond_angstrom": 2.177, "share_of_its_oxygens_on_Si": 0.38, "share_of_its_oxygens_on_Hf": 0.75}, "Sn": {"effective_coordination_number": 4.42, "oxygen_bond_angstrom": 2.031, "share_of_its_oxygens_on_Si": 0.44, "share_of_its_oxygens_on_Hf": 0.67}}, "Si_O_Si_bridges": 43, "oxygens_on_one_Si": 11, "O_O_bonds": 0}, "structure_from_the_learned_potentials": {"cell_angstrom": [10.5, 10.5, 28.0], "elements": "O O Si O Si O O O O O Si Si O O O O O O O Si O O Si O O O O O Si O O O O Si O Si O Si O O Si O O O Si O O O Si O Si Si Si Si Si O O O O O O O O O Si Si Si Si O Si O Si O O O Hf O O O O O O O Hf Hf O O O O O Hf Hf O O O O O O Hf Hf O O Hf O Hf O O Hf Hf O Hf Hf O O Hf O Hf O O Hf O O O O O O Hf O Hf O O Hf O O O Hf O Hf Hf O O Hf Hf O Sn Bi O Bi O O Sn O O O O", "tags": "11101100100001111100010011001010101110101001101101000000001100000111111121221212111222211121221111211111122112211222122221212222112211121122211211111111111", "positions_angstrom": [[2.007, 3.345, 12.045], [10.175, 4.644, 9.399], [1.37, 0.674, 9.316], [2.556, 7.418, 8.659], [10.248, 0.86, 13.998], [9.12, 8.052, 17.212], [2.048, 0.667, 7.832], [3.734, 3.728, 5.898], [1.321, 9.605, 9.781], [0.396, 8.59, 7.614], [4.088, 7.032, 8.309], [5.14, 9.681, 6.78], [4.251, 5.845, 7.221], [9.463, 9.868, 14.164], [5.413, 10.26, 12.025], [8.077, 4.167, 12.353], [0.21, 7.262, 9.798], [0.674, 5.537, 11.652], [7.866, 5.01, 7.509], [4.957, 4.532, 6.583], [5.914, 10.472, 7.981], [8.267, 10.499, 9.116], [1.022, 4.642, 8.472], [4.654, 8.32, 7.519], [2.192, 1.328, 10.552], [6.502, 8.818, 10.143], [7.579, 8.41, 7.81], [7.849, 2.363, 8.249], [8.183, 1.646, 12.096], [9.134, 9.117, 5.738], [6.761, 2.04, 15.112], [1.551, 3.405, 7.56], [7.047, 4.284, 9.844], [1.189, 8.236, 8.962], [7.273, 8.272, 12.703], [10.128, 5.911, 10.462], [4.78, 7.836, 11.888], [7.139, 3.821, 8.329], [3.39, 5.577, 11.756], [9.204, 5.132, 5.366], [2.067, 4.762, 11.292], [6.347, 9.361, 5.704], [3.873, 10.435, 6.106], [2.174, 4.758, 9.632], [6.078, 8.84, 11.744], [7.524, 7.031, 5.623], [6.042, 5.611, 11.755], [10.425, 1.37, 9.03], [2.306, 0.413, 6.248], [0.976, 0.878, 12.874], [7.704, 5.474, 5.961], [7.001, 9.549, 8.804], [0.225, 5.644, 5.754], [2.143, 3.384, 6.018], [7.676, 8.526, 6.184], [5.615, 3.677, 7.8], [6.231, 4.824, 5.554], [2.024, 1.841, 5.515], [4.794, 6.508, 9.638], [8.687, 2.248, 10.68], [0.423, 7.21, 5.298], [0.58, 5.734, 7.348], [1.295, 9.807, 5.583], [1.266, 4.502, 5.189], [0.193, 8.676, 6.023], [4.707, 6.371, 11.257], [7.455, 5.04, 11.19], [8.817, 1.502, 9.263], [8.589, 6.18, 10.842], [9.077, 5.77, 15.543], [3.547, 1.495, 13.07], [2.208, 1.718, 12.176], [9.091, 6.973, 20.976], [8.157, 0.067, 11.815], [7.342, 9.726, 22.75], [5.594, 8.437, 22.37], [7.875, 6.892, 15.328], [2.096, 4.453, 20.786], [1.882, 8.346, 16.882], [3.845, 2.043, 22.808], [5.637, 5.805, 17.225], [6.286, 8.454, 16.826], [2.215, 5.794, 17.228], [9.098, 3.194, 22.374], [0.343, 0.609, 21.275], [5.599, 4.445, 20.789], [0.347, 2.043, 22.803], [3.974, 8.373, 18.415], [0.195, 0.419, 18.912], [3.877, 0.307, 19.215], [9.092, 8.438, 22.368], [9.033, 9.543, 18.634], [3.839, 9.727, 22.744], [7.343, 7.285, 22.796], [2.234, 2.98, 17.1], [2.237, 0.471, 17.257], [3.854, 5.557, 19.223], [5.46, 0.487, 17.218], [7.343, 5.854, 21.27], [5.435, 0.915, 13.566], [7.363, 0.405, 19.119], [8.819, 5.391, 17.163], [5.704, 9.548, 18.607], [7.229, 3.106, 18.756], [2.135, 9.494, 18.586], [3.84, 7.287, 22.796], [3.843, 4.482, 22.742], [2.167, 4.356, 18.669], [0.565, 1.773, 17.319], [0.339, 9.728, 22.74], [3.842, 5.856, 21.27], [7.339, 6.878, 17.618], [7.34, 5.571, 19.208], [7.347, 2.041, 22.811], [3.844, 0.609, 21.282], [0.345, 4.484, 22.737], [3.844, 1.737, 17.671], [5.597, 9.696, 20.791], [2.094, 6.976, 20.972], [5.598, 3.191, 22.376], [2.096, 1.723, 20.988], [9.178, 1.903, 13.35], [5.593, 6.969, 20.98], [8.286, 10.425, 16.788], [2.091, 9.699, 20.786], [9.096, 4.448, 20.786], [2.096, 3.195, 22.372], [5.596, 1.72, 20.994], [7.727, 9.058, 15.374], [7.352, 8.32, 19.091], [9.094, 1.724, 20.99], [7.345, 0.606, 21.283], [0.294, 5.652, 19.031], [0.388, 8.424, 18.958], [3.813, 3.065, 19.141], [2.092, 8.439, 22.365], [8.797, 4.39, 14.81], [5.508, 4.346, 18.662], [0.342, 5.858, 21.264], [7.348, 4.482, 22.744], [9.087, 9.699, 20.789], [7.153, 1.74, 17.147], [9.06, 4.034, 18.681], [0.344, 7.288, 22.792], [9.206, 8.885, 12.203], [6.891, 3.97, 14.114], [0.288, 1.309, 15.413], [3.78, 7.161, 16.647], [6.187, 9.932, 14.62], [0.422, 3.173, 18.879], [0.469, 7.005, 17.438], [6.656, 2.116, 12.513], [9.107, 2.518, 17.247], [5.352, 3.017, 17.096], [0.057, 6.374, 15.548]]}, "structure_after_r2SCAN": {"cell_angstrom": [10.5, 10.5, 28.0], "elements": "O O Si O Si O O O O O Si Si O O O O O O O Si O O Si O O O O O Si O O O O Si O Si O Si O O Si O O O Si O O O Si O Si Si Si Si Si O O O O O O O O O Si Si Si Si O Si O Si O O O Hf O O O O O O O Hf Hf O O O O O Hf Hf O O O O O O Hf Hf O O Hf O Hf O O Hf Hf O Hf Hf O O Hf O Hf O O Hf O O O O O O Hf O Hf O O Hf O O O Hf O Hf Hf O O Hf Hf O Sn Bi O Bi O O Sn O O O O", "tags": "11101100100001111100010011001010101110101001101101000000001100000111111121221212111222211121221111211111122112211222122221212222112211121122211211111111111", "positions_angstrom": [[1.891, 3.417, 12.048], [10.178, 4.679, 9.421], [1.327, 0.667, 9.295], [2.556, 7.418, 8.659], [10.09, 1.273, 14.109], [8.76, 8.641, 17.379], [2.048, 0.667, 7.832], [3.734, 3.728, 5.898], [1.339, 9.609, 9.778], [0.396, 8.59, 7.614], [4.088, 7.032, 8.309], [5.14, 9.681, 6.78], [4.251, 5.845, 7.221], [9.278, 10.252, 14.242], [5.116, 10.35, 11.823], [8.086, 4.152, 12.265], [0.174, 7.323, 9.811], [0.688, 5.64, 11.649], [7.866, 5.01, 7.509], [4.957, 4.532, 6.583], [5.914, 10.472, 7.981], [8.189, 10.509, 9.352], [1.022, 4.642, 8.472], [4.654, 8.32, 7.519], [2.034, 1.373, 10.576], [6.329, 8.812, 10.059], [7.579, 8.41, 7.81], [7.849, 2.363, 8.249], [8.008, 2.399, 12.183], [9.134, 9.117, 5.738], [6.573, 2.492, 15.25], [1.551, 3.405, 7.56], [7.039, 4.314, 9.844], [1.189, 8.236, 8.962], [7.104, 8.511, 12.527], [10.126, 5.963, 10.461], [4.634, 7.844, 11.874], [7.139, 3.821, 8.329], [3.418, 5.528, 11.762], [9.204, 5.132, 5.366], [2.041, 4.81, 11.284], [6.347, 9.361, 5.704], [3.873, 10.435, 6.106], [2.17, 4.781, 9.633], [5.81, 8.932, 11.596], [7.524, 7.031, 5.623], [6.08, 5.714, 11.768], [10.362, 1.311, 8.976], [2.306, 0.413, 6.248], [0.776, 1.104, 12.959], [7.704, 5.474, 5.961], [7.001, 9.549, 8.804], [0.225, 5.644, 5.754], [2.143, 3.384, 6.018], [7.676, 8.526, 6.184], [5.615, 3.677, 7.8], [6.231, 4.824, 5.554], [2.024, 1.841, 5.515], [4.794, 6.493, 9.639], [8.754, 2.317, 10.703], [0.423, 7.21, 5.298], [0.58, 5.734, 7.348], [1.295, 9.807, 5.583], [1.266, 4.502, 5.189], [0.193, 8.676, 6.023], [4.69, 6.366, 11.245], [7.458, 5.121, 11.152], [8.787, 1.526, 9.312], [8.591, 6.251, 10.867], [8.683, 6.353, 15.671], [3.385, 1.54, 13.04], [2.044, 1.805, 12.174], [8.733, 7.637, 21.127], [7.568, 0.71, 12.121], [6.984, 10.389, 22.9], [5.236, 9.1, 22.521], [7.553, 7.536, 15.444], [1.738, 5.117, 20.937], [1.522, 9.002, 17.021], [3.488, 2.707, 22.959], [5.246, 6.473, 17.398], [5.974, 9.114, 16.987], [1.885, 6.446, 17.387], [8.74, 3.858, 22.525], [-0.015, 1.273, 21.426], [5.242, 5.108, 20.94], [-0.011, 2.707, 22.954], [3.623, 9.023, 18.552], [-0.133, 1.05, 19.052], [3.543, 0.969, 19.345], [8.734, 9.101, 22.519], [8.712, 10.146, 18.834], [3.481, 10.391, 22.895], [6.985, 7.949, 22.947], [1.882, 3.614, 17.227], [1.919, 1.11, 17.412], [3.501, 6.198, 19.357], [5.14, 1.109, 17.351], [6.985, 6.518, 21.42], [5.313, 1.076, 13.309], [7.013, 1.052, 19.247], [8.311, 5.915, 17.234], [5.344, 10.204, 18.789], [6.907, 3.729, 18.948], [1.79, 10.15, 18.75], [3.483, 7.951, 22.946], [3.485, 5.146, 22.892], [1.811, 4.976, 18.808], [0.231, 2.387, 17.454], [-0.019, 10.392, 22.891], [3.484, 6.52, 21.42], [6.968, 7.477, 17.799], [6.989, 6.199, 19.358], [6.99, 2.705, 22.962], [3.486, 1.273, 21.433], [-0.013, 5.148, 22.888], [3.528, 2.376, 17.782], [5.239, 10.359, 20.942], [1.736, 7.639, 21.123], [5.24, 3.855, 22.527], [1.738, 2.387, 21.138], [9.028, 2.286, 13.453], [5.235, 7.633, 21.13], [8.062, 11.057, 16.989], [1.733, 10.363, 20.937], [8.738, 5.112, 20.937], [1.738, 3.859, 22.523], [5.239, 2.384, 21.145], [7.483, 9.626, 15.706], [6.995, 8.953, 19.247], [8.736, 2.388, 21.141], [6.987, 1.27, 21.434], [-0.115, 6.271, 19.113], [0.044, 9.048, 19.114], [3.484, 3.726, 19.238], [1.734, 9.103, 22.516], [8.439, 5.076, 14.745], [5.182, 4.97, 18.815], [-0.015, 6.522, 21.415], [6.99, 5.145, 22.895], [8.73, 10.362, 20.94], [6.855, 2.352, 17.38], [8.733, 4.668, 18.838], [-0.014, 7.952, 22.942], [8.712, 9.656, 12.343], [6.576, 4.285, 14.242], [0.045, 1.747, 15.534], [3.431, 7.805, 16.798], [6.087, 10.27, 14.516], [0.088, 3.785, 19.028], [0.138, 7.644, 17.573], [6.34, 2.633, 12.537], [8.791, 3.164, 17.367], [5.085, 3.654, 17.21], [-0.318, 6.909, 15.741]]}, "run_times": ["melt and quench of 2 cells with the learned potential PET-MAD, 64 runs (155 atoms): 1,879 to 5,284 s each on 4 vCPUs (AMD EPYC, Intel Xeon).", "r²SCAN relaxation, 128 runs (155 atoms): 81 to 1,087 s each on 16 vCPUs (AMD EPYC, Intel Xeon).", "HSE06 single point, 4 runs (155 atoms): 502 to 830 s each on 16 vCPUs (AMD EPYC, Intel Xeon)."]}